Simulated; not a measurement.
{"formula": "AgPS3", "space_group": "P4_2/mnm", "property": "spin–orbit splittings at the band edges", "method": {"name": "r²SCAN with spin–orbit coupling", "program": "dft", "known_error": "In our tests on 11 semiconductors with no atom heavier than tellurium, r²SCAN's split-off energies were typically 5% under the measured ones (in Carrier and Wei, arXiv:cond-mat/0403409), while its gaps are usually too narrow, and its spin splittings have had only one test against measurement (Sakano et al., arXiv:1205.3005)."}, "notes": ["The bands, and so the gap, were made self-consistent with spin–orbit coupling, with no atom moved.", "The crystal has an inversion, which with time reversal keeps every level twofold, so no band's spins are split.", "Coordinates of k are in the reciprocal axes of the conventional cell.", "The remaining notes are on the crystal's structure and ground state.", "r²SCAN+rVV10 puts Cu's and Ag's filled d levels too high, so such a compound's gap is typically 0.6 to 1.1 eV too narrow, and can close."], "caution": "The crystal's structure or ground state is in some doubt; see the notes after the results.", "values": {"r²SCAN_gap_without_the_coupling_eV": 1.71, "r²SCAN_gap_with_the_coupling_eV": 1.71, "valence_top_at": "near k = (0.42, 0.42, 0)", "conduction_bottom_at": "Γ", "valence_spin_splitting_meV": 0, "valence_spin_splitting_coefficient_α_eV_Å": 0, "conduction_spin_splitting_meV": 0, "conduction_spin_splitting_coefficient_α_eV_Å": 0}, "structure": {"cell": {"a": 5.345, "c": 16.301}, "sites": [["Ag", "4d", 0, 0.5, 0.25], ["P", "4e", 0, 0, 0.0878], ["S", "4f", 0.2074, 0.2074, 0], ["S", "8j", 0.2678, 0.2678, 0.3526]], "relaxed_in": "r²SCAN+rVV10", "starting_structure": "a guess, made by putting other elements into another crystal's structure, and relaxing or resizing it with learned potentials"}, "ground_state": {"method": "r²SCAN+rVV10", "program": "dft", "energy_above_hull_meV_per_atom": 21, "magnetic_order": "none"}, "notes_on_the_results": {"notes": ["Without the coupling, neither edge is a threefold level that lies clear of the other bands, so no split-off energy is given.", "The remaining notes are on the crystal's structure and ground state.", "The crystal lies 21 meV per atom above another structure of this formula, a measured one (COD 2105351) in space group C2/m."]}, "run_times": {"this_property": ["r²SCAN single point, 2 runs (20 atoms): 7 s (18 k-points) and 17 s (100 k-points) on 4 vCPUs (AMD EPYC).", "r²SCAN single point with band energies (20 atoms, 18 k-points, bands at 25 k-points): 9 s on 16 vCPUs (AMD EPYC).", "r²SCAN single point with band energies (20 atoms, 18 k-points, bands at 14 k-points): 17 s on 4 vCPUs (AMD EPYC).", "r²SCAN+SOC single point with band energies (20 atoms, 18 k-points, with a search for the band edges over many further k-points): 20 s on 16 vCPUs (AMD EPYC).", "Together these used 10 vCPU-minutes."]}}